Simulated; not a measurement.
{"formula": "NaPuW2O8", "space_group": "I-4", "property": "band gap", "method": {"name": "HSE06, without phonons or spin–orbit coupling", "program": "dft", "known_error": "We have no test on such magnets, and in our tests on four magnetic dioxides of actinides HSE06 missed the measured gap by 0.3 eV on average."}, "notes": ["The least direct gap is taken within one spin.", "HSE06's band edges were sought on its k-mesh, at points where the ground state's bands lie at or near their edges, and where its own levels pointed to a narrower gap. So a place that symmetry doesn't fix is usually taken from those bands, and is only rough.", "Spin–orbit coupling, which is left out, splits a partly filled f shell, and may change this gap markedly.", "Coordinates of k are in the reciprocal axes of the conventional cell.", "The remaining notes are on the crystal's structure and ground state.", "A partly filled 5f shell has several states in r²SCAN, and a calculation can end in one that is up to 0.1 eV per atom above the lowest, with another gap and another ranking of the magnetic orders.", "r²SCAN puts the filled 5f levels of plutonium too high and the empty ones too low, so the real gap may be much wider than r²SCAN's, as it was by 1.5 to 2 eV in our tests of three dioxides.", "r²SCAN can choose the wrong magnetic order, or give one to a crystal that really has none."], "caution": "The crystal's structure or ground state is in some doubt; see the notes after the results.", "values": {"band_gap_eV": 3.05, "gap_type": "indirect", "valence_top_at": "near k = (0.13, 0.4, 0)", "conduction_bottom_at": "zone-boundary point k = (0, 0, 1)", "least_direct_gap_eV": 3.13, "least_direct_gap_at": "zone-boundary point k = (0, 0, 1)", "band_gap_with_spin_orbit_eV": null}, "structure": {"cell": {"a": 5.297, "c": 11.384}, "sites": [["Na", "2a", 0, 0, 0], ["Pu", "2c", 0, 0.5, 0.25], ["W", "2b", 0, 0, 0.5], ["W", "2d", 0, 0.5, 0.75], ["O", "8g", 0.1477, 0.2369, 0.4115], ["O", "8g", 0.1571, 0.7384, 0.8342]], "relaxed_in": "r²SCAN", "starting_structure": "a calculated one from the Open Quantum Materials Database"}, "ground_state": {"method": "r²SCAN", "program": "dft", "energy_above_hull_meV_per_atom": 0, "band_gap_eV": 0.85, "band_gap_with_spin_orbit_eV": 0.69, "magnetic_order": "ferromagnetic", "kind_of_order_is_decided_in_this_method": false}, "notes_on_the_results": {"notes": ["Both edges belong to the majority spin.", "HSE06 with spin–orbit coupling isn't set up here for magnets. The change that the coupling makes in r²SCAN would leave a gap of 2.89 eV, but what it does to this partly filled shell there needn't hold in HSE06.", "The remaining notes are on the crystal's structure and ground state.", "The ground state's moments on plutonium are the spins alone, without the orbital moments that spin–orbit coupling brings. The real moments on plutonium, and their order, may be quite different, or they may vanish.", "The magnetic order is undecided, since the lowest states are too close to rank with confidence.", "A distortion to a lower symmetry strains the crystal by up to 0.3% and shifts atoms by up to 0.02 Å, which is averaged out in the structure that is given.", "A run with spin–orbit coupling can settle in several states, so it was started both afresh and from the saved density of a run without the coupling. The start from the density gives the values with the coupling, since it ended 150 meV per Pu atom below the fresh start, which had a gap of 0.07 eV. These starts can't rule out a still lower state. Each run that read the density was on the DFT code, and its time includes a repeat of the run that saved it."]}, "run_times": {"this_property": ["HSE06 single point with band energies, 2 runs (12 atoms, 45 k-points, bands at 9 k-points, spin-polarised): 2.6 to 3.3 min each on 16 vCPUs (AMD EPYC).", "PBEsol+U single point, 2 runs (12 atoms, 16 k-points, spin-polarised): 7 to 16 s each on 4 vCPUs (Intel Xeon).", "PBEsol+U search for the lowest filling of the orbitals (12 atoms, 16 k-points, spin-polarised, light settings): 32 s on 4 vCPUs (Intel Xeon).", "Together these used 98 vCPU-minutes."]}}